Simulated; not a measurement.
{"material": "rutile TiO₂ with 1 N for O and 1 F for O in 8 formula units, in the lowest arrangement found, stress-free", "wanted": "its permittivity, soft modes and gap, as a capacitor's dielectric", "series": ["rutile TiO₂ with n times 1 N for O and 1 F for O, in the lowest arrangement found, stress-free: the share changes", "rutile TiO₂ with 1 N for O in 8 formula units, made neutral, in the lowest arrangement found, stress-free: what makes it neutral changes"], "method": "Plane-wave PAW DFT in VASP 6.6.1 (a patched build, r10), at 0 K and without spin, in a neutral periodic cell, Ti₈O₁₄NF. It has a cutoff of 600 eV, mostly the GW potentials, a correction for Pulay stress, and 16 k-points, moved a quarter of a step off Γ. The learned potential PET-MAD relaxed all 7 distinct arrangements of the added and missing atoms. It then searched for distortions from 188 shaken starts, and PBEsol relaxed its lowest 6 minima and went on from the lowest. The arrangements had two searches, of which the second and longer favoured symmetric ones, and replaced the first only if PBEsol put it 3 meV per formula unit lower. Each functional relaxed the atoms and the lattice itself, and went on downhill wherever a vibration at Γ was unstable, alone or with a strain, whose stiffness was taken from the learned potential. So only distortions with this cell's period were tried. Force constants are by central differences: along all 69 directions in PBEsol, and along the soft and polar ones (12 in r²SCAN+rVV10 and 12 in the LDA) in the others, with PBEsol's between the rest. Optical permittivities and Born charges are by perturbation theory, which VASP doesn't have for meta-GGAs. So each permittivity that is labelled r²SCAN+rVV10 has that functional's structure and forces, but PBEsol's optical part and Born charges on that structure. For fields of 1 MV/cm, the atoms are relaxed at fixed strain under the field's forces on their zero-field Born charges, with the symmetry that the field leaves. Gaps are on a finer mesh through Γ. A hybrid's is for the r²SCAN+rVV10 structure, as PBEsol's gap there plus the hybrid's change from it on a coarse mesh. The dielectric-dependent hybrid is PBE0 with its share of exact exchange set to 1 over PBEsol's mean optical permittivity there.", "definitions": "Permittivities are relative and at fixed strain, for one domain with classical ions at 0 K, and have no part from moving walls, hopping defects or carriers. a, b and c are the conventional axes of the ideal rutile structure, as this cell deforms them. Where it shears them, values along a, b and c are along the three perpendicular directions that lie nearest to them. A mean is a third of the trace. A numerical range is for every force constant being 0.1 eV/Å² stiffer or softer, and a permittivity is given as over a value where a direction that carries a dipole is too flat to resolve. The permittivity between two fields is the change in electric displacement over the change in field, each applied to the relaxed cell. An axis's soft mode is the lowest transverse vibration that gives at least a tenth of the ions' permittivity along it, or else the one that gives most. Where several give about a tenth, a slight change in the forces can change which that is. A negative frequency is an imaginary one. A polar distortion is one that allows a polarisation which the ions on their ideal sites wouldn't, and may be only a dopant's off-centring. Shifts are from the nearest ideal sites, less the anions' mean shift. Their polarisation has no part from the electrons, and includes that of the atoms that move around a dopant or vacancy, which isn't ferroelectricity. Space groups hold within 0.012 Å, and coordinations are Hoppe's effective ones. A cell's framework is the bonds of the cations on Ti's sites, up to 1.3 times each one's mean length. The cell counts as its phase while it keeps most of the ideal framework's bonds, gains few others, and keeps roughly its shape, so it may be tilted, distorted, or rebuilt around a dopant.", "known_errors": ["Against measurements, where the first method is judged by marks that were set beforehand. In these checks alone, a cell with any polar distortion counts as having a 1/ε of 0, since none of the measured crystals is ferroelectric.", "1/ε of rutile, anatase, SnO₂ and GeO₂ at room temperature, in r²SCAN+rVV10, PBEsol and the LDA: 7 values are off by a mean 27%, 31% and 21%, or with signs −23%, −31% and −19% (mark 20%). That misses.", "1/ε of rutile, titanates and BaZrO₃ under 50 K, in r²SCAN+rVV10, PBEsol and the LDA: 6 values are off by a mean 32%, 49% and 31%, or with signs −27%, −49% and −2.7% (mark 20%). That misses.", "1/ε between undoped oxides or their axes, in r²SCAN+rVV10, PBEsol and the LDA: 20 changes are off by 23%, 24% and 26% of their mean size (mark 50%); the sign is right in 20, 20 and 20 of 20 (mark 80%). That passes. Scored again afterwards, with each polar cell's own permittivity: 20 changes are off by 24%, 26% and 26% of their mean size; the sign is right in 20, 19 and 20 of 20.", "1/ε with doping or alloying, in rutile, perovskites and MgO, where Al in rutile has only a sign, in r²SCAN+rVV10, PBEsol and the LDA: 7 changes are off by 132%, 122% and 136% of their mean size (mark 50%); the sign is right in 8, 5 and 7 of 10 (mark 80%). That misses. Scored again afterwards, with each polar cell's own permittivity: 7 changes are off by 62%, 72% and 63% of their mean size; the sign is right in 8, 6 and 7 of 10.", "SrTiO₃'s permittivity between ±1 MV/cm at room temperature, from a fit that is probably extrapolated, and which of two directions in rutile a field lowers more, in r²SCAN+rVV10, PBEsol and the LDA: 1 value is off by 39%, 54% and 17%, or with signs 39%, 54% and 17% (mark 30%); the sign is right in 1, 1 and 1 of 1 (mark 100%). That misses.", "Undoped oxides' soft modes at room temperature, in r²SCAN+rVV10, PBEsol and the LDA: 11 values are off by a mean 17%, 27% and 15%, or with signs −14%, −27% and −9% (mark 15%). That misses.", "Undoped oxides' lattice constants at room temperature, in r²SCAN+rVV10, PBEsol and the LDA: 12 values are off by a mean 0.2%, 0.3% and 1.2%, or with signs −0.2%, −0.3% and −1.2% (mark 0.5%). That passes.", "Undoped oxides' optical permittivity, which for the first method is PBEsol's on its structure, in r²SCAN+rVV10, PBEsol and the LDA: 7 values are off by a mean 15%, 16% and 15%, or with signs 15%, 16% and 15% (mark 10%). That misses.", "Undoped oxides' gaps, mostly optical ones, in HSE06, the dielectric-dependent hybrid, r²SCAN+rVV10, PBEsol and the LDA: 18 values are off by a mean 8%, 6%, 29%, 42% and 40%, or with signs −2.6%, 3.0%, −29%, −42% and −40% (mark 10%); 11 changes are off by 38%, 20%, 38%, 48% and 43% of their mean size (mark 50%); the sign is right in 10, 11, 10, 9 and 10 of 11 (mark 80%). That passes.", "Undoped rutile TiO₂ is much too soft here. Its permittivity in r²SCAN+rVV10 is about 270 along a and 440 along c, against a measured 90 and 167 at room temperature, and 115 and 251 at 4 K (Samara and Peercy). So it probably turns polar too readily with strain or dopants. In PBEsol even the stress-free crystal distorts, by its vibration at (½, ½, ¼), which the real one doesn't.", "A ferroelectric cell's permittivity is that of one frozen domain. So a dopant or strain that makes it more polar can lower it here, and yet raise it at room temperature, by bringing the Curie point nearer. No such permittivity has a check against measurements.", "A finer k-mesh moved a soft mode's force constant by up to 0.1 eV/Å² in rutile, anatase and SrTiO₃, which is about 3% of a permittivity of 100, and 30% of one of 1,000. Equivalent axes can differ by as much. Four cases were repeated whole on finer meshes, which moved their gaps by under 1%.", "In the first 63 repeats in Quantum ESPRESSO, with other potentials, PBEsol's 1/ε differed by a median 3%. Soft crystals differed more: KTaO₃'s permittivity was about 330 here and 2,500 there, and BaO's 109 and 75.", "A doped cell is one arrangement, and not an average over them. So the arrangement, and the cell's shape, can decide the sign of a change, and of a trend with the share.", "The learned potential slightly favours polar forms. Of the first 135 cells that were searched again from another seed, two ended lower, by 1 and 4 meV per formula unit. "], "doubts": ["Some of these results are doubtful; see the notes after them."], "static_permittivity_along_a_b_c": {"r²SCAN+rVV10": [99.4, 99.4, 164], "PBEsol": [113, 113, 237], "LDA": [90.4, 90.4, 144]}, "mean_static_permittivity": {"r²SCAN+rVV10": 121, "PBEsol": 154, "LDA": 108}, "principal_static_permittivities": {"r²SCAN+rVV10": [87.7, 111, 164], "PBEsol": [93.5, 132, 238], "LDA": [81.6, 99.1, 144]}, "optical_permittivity_along_a_b_c": {"PBEsol on the r²SCAN+rVV10 structure": [7.13, 7.13, 8.24], "PBEsol": [7.07, 7.07, 8.21], "LDA": [7.22, 7.22, 8.32]}, "along c (the most polarisable axis in PBEsol)": {"static_permittivity's_numerical_range": {"r²SCAN+rVV10": [156, 173], "PBEsol": [220, 258], "LDA": [138, 150]}, "permittivity_between_fields_of_±1_MV_per_cm": {"r²SCAN+rVV10": 145, "PBEsol": 180, "LDA": 133}, "polarisation_gained_in_each_field_uC_per_cm2": {"r²SCAN+rVV10": [12.43, 13.14], "PBEsol": [15.81, 15.88], "LDA": [11.67, 11.79]}, "energy_stored_in_each_field_J_per_cm3": {"r²SCAN+rVV10": [5.76, 6.23], "PBEsol": [6.85, 6.99], "LDA": [5.58, 5.67]}}, "soft_mode_along_a_b_c_per_cm": {"r²SCAN+rVV10": [90, 90, 99], "PBEsol": [85, 85, 84], "LDA": [94, 94, 110]}, "its_share_of_the_ions'_permittivity": {"r²SCAN+rVV10": [0.13, 0.13, 0.46], "PBEsol": [0.11, 0.11, 0.67], "LDA": [0.12, 0.12, 0.52]}, "the_cell's_lowest_and_highest_optical_vibration_per_cm": {"PBEsol": [52, 839]}, "gap_eV": {"r²SCAN+rVV10": 2.12, "PBEsol": 1.8, "LDA": 1.76, "HSE06": 3.2, "dielectric-dependent hybrid": 2.93}, "dielectric-dependent_hybrid's_share_of_exact_exchange": 0.133, "space_group": {"r²SCAN+rVV10": "Cm, whose arrangement is itself polar", "PBEsol": "Cm, whose arrangement is itself polar", "LDA": "Cm, whose arrangement is itself polar"}, "a_b_c_A": {"r²SCAN+rVV10": [4.6, 4.6, 2.971], "PBEsol": [4.608, 4.608, 2.96], "LDA": [4.564, 4.564, 2.939]}, "angles_deg": {"r²SCAN+rVV10": [89.9, 89.9, 89.2], "PBEsol": [89.9, 89.9, 89.1], "LDA": [90.0, 90.0, 89.2]}, "volume_per_formula_unit_A3": {"r²SCAN+rVV10": 31.43, "PBEsol": 31.42, "LDA": 30.61}, "mean_polar_shift_of_Ti_along_a_b_c_A": {"r²SCAN+rVV10": [-0.012, -0.012, -0.022], "PBEsol": [-0.013, -0.013, -0.027], "LDA": [-0.009, -0.009, -0.022]}, "polarisation_of_the_ions'_shifts_by_formal_charges_uC_per_cm2": {"r²SCAN+rVV10": 5.8, "PBEsol": 6.6, "LDA": 5.4}, "what_explains_them_in_r²SCAN+rVV10": {"by_element": {"Ti": {"mean_bond_A": 1.951, "shortest_bond_A": 1.805, "coordination": 5.8, "largest_shift_A": 0.18, "mean_PBEsol_born_charge_along_a_b_c_e": [5.93, 5.93, 7.03]}, "O": {"largest_shift_A": 0.04, "mean_PBEsol_born_charge_along_a_b_c_e": [-3.01, -3.01, -3.59]}, "N": {"largest_shift_A": 0.01, "mean_PBEsol_born_charge_along_a_b_c_e": [-3.52, -3.52, -3.88]}, "F": {"largest_shift_A": 0.06, "mean_PBEsol_born_charge_along_a_b_c_e": [-1.73, -1.73, -2.05]}}, "framework's_bonds": {"ideal": 48, "lost": 0, "new": 0}, "valence_edge": {"over_the_mean_potential_at_the_oxygen_cores_eV": 123.02, "elements'_shares": {"O": 0.69, "N": 0.22, "Ti": 0.09}}, "conduction_edge": {"over_the_mean_potential_at_the_oxygen_cores_eV": 125.13, "elements'_shares": {"Ti": 0.95}}}, "changes": {"from": "rutile TiO₂, stress-free", "1000 over the mean static permittivity": {"r²SCAN+rVV10": 5.2, "PBEsol": 4.4, "LDA": 5.1, "methods_agree_on_the_sign": "yes"}, "the permittivity between fields of ±1 MV/cm along the most polarisable axis": {"r²SCAN+rVV10": -159.0, "PBEsol": -235.0, "LDA": -139.0, "methods_agree_on_the_sign": "yes"}, "the gap, in eV": {"r²SCAN+rVV10": -0.09, "PBEsol": -0.07, "LDA": -0.08, "HSE06": -0.2, "dielectric-dependent hybrid": -0.07, "methods_agree_on_the_sign": "yes"}}, "r²SCAN+rVV10_structure": {"cell_A": [[4.633, 4.633, 0.004], [4.567, -4.567, 0.0], [-4.603, -0.036, -5.943]], "fractional_positions": {"Ti": "0.3557 0.8632 0.7263; 0.1254 0.6291 0.2583; 0.8784 0.3836 0.7672; 0.2338 0.2493 0.4987; 0.6217 0.1360 0.2719; 0.0286 0.9999 0.9997; 0.7574 0.7499 0.4998; 0.4947 0.4990 0.9980", "O": "0.3788 0.1805 0.7499; 0.3788 0.5694 0.7499; 0.4419 0.7482 0.4964; 0.1259 0.3160 0.2462; 0.1259 0.9302 0.2462; 0.1937 0.4960 0.9920; 0.8720 0.0712 0.7519; 0.8720 0.6807 0.7519; 0.5541 0.2500 0.5001; 0.9444 0.2496 0.4991; 0.6213 0.4255 0.2465; 0.3115 0.0003 0.0005; 0.6213 0.8210 0.2465; 0.8036 0.4996 0.9992", "N": "0.0529 0.7490 0.4979", "F": "0.7061 0.0030 0.0060"}}, "notes_on_the_results": {"doubts": ["In PBEsol the cell is polar, so its permittivity may be a frozen ferroelectric's, and far from that at room temperature."]}, "run_times": ["a search with the learned potential PET-MAD, 3 runs (24 atoms): 83 to 96 s each on 16 vCPUs (AMD EPYC, Intel Xeon).", "a search with the learned potential PET-MAD, 3 runs (24 atoms): 107 to 114 s each on 32 vCPUs (AMD EPYC, Intel Xeon).", "PBEsol relaxation in VASP, 15 runs (24 atoms): 62 to 353 s each on 16 vCPUs (AMD EPYC, Intel Xeon).", "PBEsol forces on displaced atoms in VASP, 10 runs (24 atoms): 618 to 1,668 s each on 16 vCPUs (AMD EPYC, Intel Xeon).", "r²SCAN+rVV10 relaxation in VASP, 3 runs (24 atoms): 406 to 1,195 s each on 16 vCPUs (AMD EPYC, Intel Xeon).", "PBEsol permittivity and Born charges by perturbation theory in VASP, 3 runs (24 atoms): 623 to 1,117 s each on 16 vCPUs (AMD EPYC, Intel Xeon).", "r²SCAN+rVV10 forces on displaced atoms in VASP, 7 runs (24 atoms): 690 to 1,896 s each on 16 vCPUs (AMD EPYC, Intel Xeon).", "r²SCAN+rVV10 relaxation under constant forces in VASP, 3 runs (24 atoms): 1,105 to 1,619 s each on 16 vCPUs (AMD EPYC).", "r²SCAN+rVV10 levels on a fine mesh in VASP (24 atoms): 368 s on 16 vCPUs (AMD EPYC).", "PBEsol relaxation under constant forces in VASP, 2 runs (24 atoms): 383 to 529 s each on 16 vCPUs (AMD EPYC).", "PBEsol levels on a fine mesh in VASP, 4 runs (24 atoms): 220 to 267 s each on 16 vCPUs (AMD EPYC, Intel Xeon).", "LDA relaxation in VASP, 3 runs (24 atoms): 120 to 449 s each on 16 vCPUs (AMD EPYC, Intel Xeon).", "LDA forces on displaced atoms in VASP, 4 runs (24 atoms): 124 to 816 s each on 16 vCPUs (AMD EPYC).", "LDA permittivity and Born charges by perturbation theory in VASP (24 atoms): 1,017 s on 16 vCPUs (AMD EPYC).", "LDA relaxation under constant forces in VASP, 2 runs (24 atoms): 366 to 371 s each on 16 vCPUs (AMD EPYC).", "LDA levels on a fine mesh in VASP (24 atoms): 337 s on 16 vCPUs (AMD EPYC).", "HSE06 single point in VASP, 3 runs (24 atoms): 412 to 601 s each on 32 vCPUs (AMD EPYC, Intel Xeon).", "dielectric-dependent hybrid single point in VASP (24 atoms): 576 s on 32 vCPUs (AMD EPYC)."]}